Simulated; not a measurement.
{"formula": "BaZr(BO3)2", "space_group": "R-3", "property": "point defect", "of": {"defect": "Si on B's site"}, "method": {"name": "DD-RSH-CAM supercell at one k-point, with the atoms held where r²SCAN left them after a search in PBEsol, and corrected for its size", "program": "VASP 6.6.1, with our DFT code for the band gap and the permittivities, and pydefect 0.10.1 for the correction", "known_error": "Seventeen donors' levels were 0.19 eV from measured ones on average, but the six deeper than 0.1 eV were 0.4 off and the worst 1.7."}, "notes": ["Charges from +1 to −1 were calculated, in a supercell of 60 atoms whose images lie 9.7 Å apart. There, at one mean-value k-point, away from Γ, VASP relaxed ten defect structures with PBEsol, and then, with r²SCAN, the best at each charge that the defect held. A relaxation stops, often at its first step in the second functional, once it is predicted to gain under 4 meV more in the first or 8 meV in the second, and that gain is counted. One that runs out of steps may have up to 50 meV left. The size correction (after Kumagai and Oba) uses a static permittivity of 13.1 to 14.2 by axis.", "VASP then ran DD-RSH-CAM on three of the defect's structures and on the perfect cell, with the atoms held. Those are the states that were stable in r²SCAN or might become so, and the hybrid hasn't tested any other charge. The valence-band top is the perfect cell's highest level, moved by r²SCAN's step from its k-point to the true top, and the gap of 8.2 eV is DD-RSH-CAM's by our DFT code. DD-RSH-CAM's share of exact exchange falls from 100% at short range to 30% at long range, which is the inverse of the crystal's electronic permittivity, and is half way between at 0.3 Å. Where a band edge is made of d levels whose shell isn't full, DD-RSH-CAM's gap can be far too wide: by 1 to 3 eV in the monoxides from MnO to NiO (Liu et al., 2020, J. Phys.: Condens. Matter 32, 015502). In our tests it is 0.7 eV too wide in TiO₂, whose shell is empty, and in LiCoO₂, whose cobalt has no moment, it is 6.5 eV where HSE06 gives 4.2.", "Only the nearest neighbours are listed, so longer bonds may be left out.", "The remaining notes are on the crystal's structure and ground state.", "The gap in r²SCAN is typically 20 to 30% too narrow, by our tests."], "caution": "Some of these results are doubtful; see the notes after them.", "structure": {"cell": {"a": 5.182, "c": 16.957}, "sites": [["Ba", "3a", 0, 0, 0], ["Zr", "3b", 0, 0, 0.5], ["B", "6c", 0, 0, 0.2384], ["O", "18f", 0.0345, 0.4619, 0.9066]], "relaxed_in": "r²SCAN", "starting_structure": "a calculated one from the Alexandria database"}, "values": {"host_band_gap_eV": 8.17, "stable_charges": [1, 0, -1], "transition_levels": [{"charges": "+1/0", "above_valence_band_eV": 5.03, "below_conduction_band_eV": 3.14}, {"charges": "0/-1", "above_valence_band_eV": 5.64, "below_conduction_band_eV": 2.53}]}, "ground_state": {"method": "r²SCAN", "program": "our DFT code", "energy_above_hull_meV_per_atom": 0, "magnetic_order": "none"}, "notes_on_the_results": {"notes": ["As the Fermi level rises through the gap, the defect's charge goes from +1 to 0, then −1. (+1/0) lies 5.03 eV above the valence-band top and 3.14 eV below the conduction-band bottom. (0/−1) lies 5.64 eV above the valence-band top and 2.53 eV below the conduction-band bottom.", "Counting from the valence-band top, the study from r²SCAN's energies, in HSE06's gap of 6.1 eV, has (+1/0) at 3.60 eV; (0/−1) at 4.04 eV. That puts (+1/0) 2.46 eV and (0/−1) 2.01 eV below HSE06's conduction-band bottom.", "At a charge of +1, it has 3 O at 1.56 Å, where B had 3 O at 1.37 Å. At a charge of 0, with one unpaired electron and 41% of the atoms' spin on one Si, it has 3 O at 1.62 Å, where B had 3 O at 1.37 Å, and lies 0.4 Å off the site. At a charge of −1, it has 3 O at 1.68 Å, where B had 3 O at 1.37 Å, and lies 0.5 Å off the site.", "At a charge of −1, DD-RSH-CAM leaves a force of 0.7 eV/Å, net of any in the perfect cell, on an atom, so that state might gain up to some tenths of an eV by relaxing.", "Another form of this crystal is 1 meV per atom lower, so this one may be unstable to a distortion that this supercell can't hold."]}, "run_times": {"this_property": ["Our DFT code, r²SCAN DFPT permittivity and Born charges with their ground state (10 atoms, 81 k-points, further k-points of its own for the field's response): 8 s on 16 vCPUs (Intel Xeon).", "Our DFT code, RPA@r²SCAN dielectric matrix at one q-point with its ground state (10 atoms, 4 k-points, 1,180 empty bands, 150 eV screening cutoff): 10 s on 16 vCPUs (Intel Xeon).", "Our DFT code, DD-RSH-CAM single point (10 atoms, 50 k-points): 31 s on 16 vCPUs (Intel Xeon).", "Our DFT code, DD-RSH-CAM's screened stand-in single point with band energies (10 atoms, 50 k-points, bands at 1 k-point): 13 s on 16 vCPUs (AMD EPYC).", "Our DFT code, r²SCAN single point (10 atoms, 81 k-points): 5 s on 4 vCPUs (Intel Xeon).", "Our DFT code, HSE06 single point with band energies (10 atoms, 50 k-points, bands at 1 k-point): 13 s on 16 vCPUs (Intel Xeon).", "Our DFT code, r²SCAN single point with band energies (10 atoms, 196 k-points, bands at 4 k-points): 8 s on 4 vCPUs (Intel Xeon).", "Our DFT code, r²SCAN DFPT Γ-point phonons, permittivity and Born charges with their ground state (10 atoms, 81 k-points, further k-points of its own for the field's response): 11 s on 16 vCPUs (AMD EPYC).", "pydefect, finite-size charge corrections, 11 runs: 2 to 5 s each on 4 vCPUs, summing to 32 s.", "Its runs, timed or not, include those on the perfect crystal, and the semilocal search for the defect's structures."]}}